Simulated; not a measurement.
{"formula": "NpAmO5", "space_group": "C2/c", "property": "effective masses", "method": {"name": "r²SCAN without spin–orbit coupling or phonons, as the bare bands' conductivity masses, averaged over each edge's carriers at 300 K", "program": "The DFT code and BoltzTraP2 26.3.1", "known_error": "We have no test on magnets or on f bands, whose masses depend strongly on the functional."}, "notes": ["A carrier's mass is the harmonic mean over directions.", "The distance to the next band is the least at one k-point, among the states within 0.1 eV of the edge.", "A density-of-states mass is that of one band with both spins which would hold as many carriers.", "The moments are held in their order, which a real crystal may have lost at 300 K. Another order, even of nearly the same energy, can halve or double a heavy mass.", "Values are capped at 50 mₑ. A heavier mass is only rough, and the interpolation's noise can make it far too light.", "In reality an actinide's 5f bands are much changed by spin–orbit coupling and by correlation, which are left out, so the figures for any edge that is made of them are only a rough guide.", "Coordinates of k are in the reciprocal axes of the conventional cell.", "The remaining notes are on the crystal's structure and ground state.", "Nearly all the compounds of Am from which the hull is built are copies of like elements' compounds, so a missing competing phase is likelier than usual.", "A partly filled 5f shell has several states in r²SCAN, and a calculation can end in one that is up to 0.1 eV per atom above the lowest, with another gap and another ranking of the magnetic orders. In our tests against measurement, r²SCAN bound trivalent americium too weakly, by about 0.8 eV for each Am atom, and tetravalent by 0.4. So it can make americium divalent where it really isn't.", "The ground state's moments on neptunium and americium are the spins alone, without the orbital moments that spin–orbit coupling brings. The real moments on neptunium and americium, and their order, may be quite different, or they may vanish.", "The ground state's two gaps alone don't show whether spin–orbit coupling has inverted the bands.", "With spin–orbit coupling a gap in r²SCAN is usually too narrow, unless the bands are inverted, so it needn't be nearer the real one than the gap without.", "r²SCAN can choose the wrong magnetic order, or give one to a crystal that really has none."], "caution": "Some of these results are doubtful; see the notes after them.", "values": {"electron_mass_mₑ": 2.6, "electron_masses_by_direction_mₑ": {"along c": 1.4, "along b": 2.3, "normal to the bc plane": "over 50"}, "electron_density_of_states_mass_mₑ": 3.6, "effective_density_of_conduction_states_at_300_K_per_cm3": 1.7e+20, "conduction_bottom_at": "zone-boundary point k = (0.5, 0.5, 0)", "distance_to_the_next_conduction_band_of_its_spin_eV": 0.22, "distance_to_the_conduction_bottom_of_the_other_spin_eV": 1.22, "hole_mass_mₑ": 1.7, "hole_masses_by_direction_mₑ": {"at 10° from c": 1.2, "along b": 1.4, "at 10° from the normal to the bc plane": 4.3}, "hole_density_of_states_mass_mₑ": 1.5, "effective_density_of_valence_states_at_300_K_per_cm3": 4.5e+19, "valence_top_at": "Γ", "distance_to_the_next_valence_band_of_its_spin_eV": 0.26, "distance_to_the_valence_top_of_the_other_spin_eV": 0.3}, "structure": {"cell": {"a": 9.133, "b": 6.594, "c": 8.007, "beta": 116.02}, "sites": [["Np", "4a", 0, 0, 0], ["Am", "4e", 0, 0.4656, 0.25], ["O", "4e", 0, 0.1018, 0.25], ["O", "8f", 0.009, 0.3059, 0.9668], ["O", "8f", 0.2416, 0.0186, 0.625]], "relaxed_in": "r²SCAN", "starting_structure": "a guess, made by putting other elements into another crystal's structure, with its cell estimated from like compounds, by learned potentials and a fit to DFT's volumes"}, "ground_state": {"method": "r²SCAN", "program": "dft", "energy_above_hull_meV_per_atom": 59, "magnetic_order": "ferrimagnetic", "kind_of_order_is_decided_in_this_method": false}, "notes_on_the_results": {"notes": ["Spin–orbit coupling, which is left out, takes much of r²SCAN's gap, so the real masses may be far from these, and even several times lighter.", "Electrons, whose edge lies at the zone-boundary point k = (0.5, 0.5, 0): 1.39 mₑ along c, 2.27 along b and 140 normal to the bc plane, with a harmonic mean of 2.57. Their density-of-states mass, that of one band with both spins which would hold as many carriers as all their valleys do, is 3.61 mₑ. At the edge's own wavevector, the next band of its spin lies 0.32 eV higher. Among the states within 0.1 eV of the edge, that vertical distance falls to about 0.22 eV. The other spin's edge lies about 1.22 eV higher.", "The gap of these bands, 0.23 eV, is well under HSE06's, 1.83, so their edges may be other states than the real ones, or have other shapes.", "The remaining notes are on the crystal's structure and ground state.", "The magnetic order is undecided, since the lowest states are too close to rank with confidence.", "In rougher runs, whose k-points may differ, another magnetic order lies only 1.4 meV per Np or Am atom above the one that is given, and has a gap in r²SCAN that is about 0.4 eV wider.", "r²SCAN puts the filled 5f levels of neptunium and americium too high and the empty ones too low, so the real gap may be much wider than r²SCAN's, as it was by 1.5 to 2 eV in our tests of three dioxides."]}, "run_times": {"this_property": ["r²SCAN single point with band energies, 6 runs (14 atoms, 196 k-points, spin-polarised): from 43 s (bands at 1 k-point) to 2.4 min (bands at 320 k-points) on 16 vCPUs, summing to 9.5 min.", "BoltzTraP2, band interpolation and Boltzmann transport (14 atoms, 8 bands, 587 irreducible k-points): 10 s on 4 vCPUs (AMD EPYC).", "Together these used 2.6 vCPU-hours."]}}